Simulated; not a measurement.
{"formula": "Ba3CaO4", "space_group": "Amm2", "property": "Seebeck coefficient against doping and temperature", "of": {"carriers": "electrons"}, "method": {"name": "Boltzmann equation at a constant relaxation time, on r²SCAN's bands with spin–orbit coupling", "program": "The DFT code and BoltzTraP2 26.3.1", "known_error": "In our only tests with gaps over 1 eV in r²SCAN, on three oxides and TiCoSb, whose gaps reach 2.2 eV, it fell short of all 14 measured coefficients, typically by a third."}, "notes": ["BoltzTraP2 interpolated the bands from 478 k-points that symmetry leaves distinct, and misses further points near the edges by about 2 meV.", "Each mass is that of one parabolic band with as many electrons and the same conductivity or Seebeck coefficient.", "The values without an axis are for grains of all orientations side by side.", "While one sign of carrier conducts, the coefficient depends on how the relaxation time changes with energy, and not on its length. The second set of values has scattering in proportion to the density of states, which in doped crystals missed measurements by more, nearly always falling short, and sometimes had the wrong sign.", "Doping only moves the Fermi level in the static crystal's bands, which is crude at 10²¹ per cm³. Phonon drag and polarons are left out, and whether the crystal can be so doped or so heated isn't calculated.", "The remaining notes are on the crystal's structure and ground state.", "The gap in r²SCAN is typically 20 to 30% too narrow, by our tests."], "values": {"net_doping_per_cm3": [1e+18, 1e+19, 1e+20, 1e+21], "seebeck_coefficient_microvolt_per_K": {"300 K": [-469, -275, -112, -49], "600 K": [-581, -385, -205, -91], "900 K": [-658, -461, -273, -125]}, "seebeck_coefficient_with_scattering_by_density_of_states_microvolt_per_K": {"300 K": [-414, -223, -70, -28], "600 K": [-508, -312, -133, -51], "900 K": [-570, -373, -187, -74]}, "seebeck_coefficient_by_axis_microvolt_per_K": {"a": {"300 K": [-468, -274, -111, -49], "600 K": [-579, -382, -204, -92], "900 K": [-657, -460, -272, -127]}, "b": {"300 K": [-472, -278, -115, -49], "600 K": [-585, -389, -210, -92], "900 K": [-663, -466, -277, -126]}, "c": {"300 K": [-468, -274, -111, -47], "600 K": [-579, -382, -203, -89], "900 K": [-655, -458, -270, -123]}}, "conductivity_over_relaxation_time_1e18_per_ohm_m_s": {"300 K": [0.033, 0.33, 3.2, 33], "600 K": [0.032, 0.32, 3.2, 33], "900 K": [0.032, 0.32, 3.2, 33]}, "conductivity_over_relaxation_time_by_axis_1e18_per_ohm_m_s": {"a": {"300 K": [0.032, 0.32, 3.0, 31], "600 K": [0.031, 0.31, 3.0, 31], "900 K": [0.03, 0.3, 3.0, 31]}, "b": {"300 K": [0.03, 0.3, 3.0, 33], "600 K": [0.03, 0.3, 3.0, 33], "900 K": [0.031, 0.31, 3.1, 33]}, "c": {"300 K": [0.038, 0.37, 3.6, 36], "600 K": [0.036, 0.36, 3.5, 36], "900 K": [0.035, 0.35, 3.5, 36]}}, "fermi_level_above_the_conduction_band_bottom_eV": {"300 K": [-0.08, -0.01, 0.08, 0.33], "600 K": [-0.21, -0.09, 0.06, 0.32], "900 K": [-0.37, -0.19, 0.0, 0.3]}, "conductivity_mass_in_electron_masses": {"300 K": [0.85, 0.85, 0.88, 0.85], "600 K": [0.87, 0.88, 0.89, 0.85], "900 K": [0.87, 0.87, 0.88, 0.85]}, "seebeck_mass_in_electron_masses": {"300 K": [0.83, 0.83, 0.89, 1.6], "600 K": [0.98, 0.99, 1.1, 1.6], "900 K": [1.2, 1.2, 1.3, 1.6]}, "highest_power_factor_over_relaxation_time_1e10_W_per_m_K2_s": {"300 K": 7.9, "600 K": 27, "900 K": 52}, "doping_at_that_power_factor_per_cm3": {"300 K": 9e+20, "600 K": 1e+21, "900 K": 1e+21}, "seebeck_coefficient_at_that_power_factor_microvolt_per_K": {"300 K": -51, "600 K": -91, "900 K": -125}, "with_a_coefficient_of_at_least_100_microvolt_per_K": {"highest_power_factor_over_relaxation_time_1e10_W_per_m_K2_s": {"300 K": 4.1, "600 K": 27}, "doping_at_that_power_factor_per_cm3": {"300 K": 1e+20, "600 K": 8e+20}, "seebeck_coefficient_at_that_power_factor_microvolt_per_K": {"300 K": -101, "600 K": -101}}, "gap_of_these_bands_eV": 2.75}, "structure": {"cell": {"a": 5.317, "b": 7.775, "c": 7.768}, "sites": [["Ba", "2a", 0, 0, 0], ["Ba", "4e", 0.5, 0.2499, 0.246], ["Ca", "2a", 0, 0, 0.4725], ["O", "2b", 0.5, 0, 0.5049], ["O", "2b", 0.5, 0, 0.9955], ["O", "4d", 0, 0.2205, 0.2879]], "relaxed_in": "r²SCAN", "starting_structure": "a calculated one from the Open Quantum Materials Database"}, "ground_state": {"method": "r²SCAN", "program": "dft", "energy_above_hull_meV_per_atom": 103, "magnetic_order": "none"}, "notes_on_the_results": {"notes": ["The bands have a gap of 2.75 eV, against a gap of 2.78 eV without spin–orbit coupling.", "Within 0.3 eV of their bottom, the conduction bands have minima at Γ (one valley), at Γ (one valley, 0.18 eV higher) and at Γ (one valley, 0.22 eV higher).", "The highest power factor is sought among the dopings of 10¹⁷ to 10²¹ per cm³ that give the coefficient the carriers' own sign, and leave the Fermi level within 0.5 eV of the gap. At 600 and 900 K it is still rising at one of those limits. At 300 and 600 K its coefficient is under 100 μV/K in size, so the carriers' own conduction of heat would leave a poor thermoelectric."]}, "run_times": {"this_property": ["r²SCAN+SOC single point with band energies, 3 runs (8 atoms, 54 k-points): from 12 s (bands at 54 k-points) to 34 s (bands at 238 k-points) on 16 vCPUs (AMD EPYC), summing to 71 s.", "BoltzTraP2, band interpolation and Boltzmann transport (8 atoms, 28 bands, 478 irreducible k-points): 10 s on 4 vCPUs (Intel Xeon).", "BoltzTraP2, band interpolation and search for valleys (8 atoms, 28 bands, 478 irreducible k-points): 4 s on 4 vCPUs (Intel Xeon).", "Together these used 20 vCPU-minutes."]}}